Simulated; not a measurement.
{"formula": "PdCrTiO6", "space_group": "P4_2nm", "property": "band gap and magnetic moments under pressure", "method": {"name": "r²SCAN, from cells of slightly less and more volume with the shape and atoms relaxed, at 0 K", "program": "dft", "known_error": "In our tests of r²SCAN on nine mostly stiff crystals without moments, the gap's dE/d ln V was on average 1.0 eV from the measured one and its dE/dP 7 meV per GPa, though a soft crystal's error per GPa can be many times that, and those tests say nothing of a magnet's slopes."}, "notes": ["The remaining notes are on the crystal's structure and ground state.", "r²SCAN can choose the wrong magnetic order, or give one to a crystal that really has none."], "caution": "The crystal's structure or ground state is in some doubt; see the notes after the results.", "structure": {"cell": {"a": 4.522, "c": 8.94}, "sites": [["Pd", "2a", 0, 0, 0], ["Cr", "2a", 0, 0, 0.3352], ["Ti", "2a", 0, 0, 0.6659], ["O", "4c", 0.1907, 0.1907, 0.4995], ["O", "4c", 0.1941, 0.1941, 0.1744], ["O", "4c", 0.2046, 0.2046, 0.829]], "relaxed_in": "r²SCAN", "starting_structure": "a calculated one from the Alexandria database"}, "values": {"gap_slope_with_pressure_meV_per_GPa": null, "gap_slope_with_log_volume_eV": null, "least_direct_gap_slope_with_log_volume_eV": null, "log_moment_slope_with_log_volume": null, "hydrostatic_bulk_modulus_GPa": null}, "ground_state": {"method": "r²SCAN", "program": "dft", "energy_above_hull_meV_per_atom": 44, "band_gap_eV": 0.3, "magnetic_order": "antiferromagnetic"}, "notes_on_the_results": {"notes": ["Under pressure the cell's shape doesn't follow smoothly, so the numbers that follow may be far off, and don't count as results. With 1% less and more volume (steps of 0.01 in ln V), and the shape and atoms relaxed, in the same magnetic order, the pressure changes by +2.35 and −2.17 GPa, which is a bulk modulus of 226 GPa. Each 1% of volume changes a by 0.41% and c by 0.18%. The r²SCAN gap changes by +4 meV when squeezed and by +15 meV when stretched. Those make no single slope. The squeezed side alone gives a dE/d ln V of −0.36 eV and the stretched side 1.51, and neither counts as a result. The least direct gap changes by +22 meV when squeezed and by +7 meV when stretched. Those make no single slope. The squeezed side alone gives a dE/d ln V of −2.24 eV and the stretched side 0.70, and neither counts as a result. The integral of the spin density's size, which is 0.27 μB per atom, changes by −0.85% when squeezed and by +0.88% when stretched, so d ln m/d ln V is 0.86.", "The remaining notes are on the crystal's structure and ground state.", "In its magnetic order, a distortion strains the crystal by up to 0.4% and shifts atoms by up to 0.05 Å, which is averaged out in the structure that is given.", "Without a U, the gap in r²SCAN of a compound with moments on an open d shell can be several times too narrow."]}, "run_times": {"this_property": ["r²SCAN relaxation in a fixed cell, 9 runs (36 atoms, 108 k-points, spin-polarised): from 64 s (2 steps) to 3.7 min (10 steps) on 16 vCPUs (AMD EPYC), summing to 21 min.", "r²SCAN single point with band energies, 3 runs (36 atoms, 108 k-points, bands at 131 k-points, spin-polarised): 1.9 to 2.1 min each on 16 vCPUs (AMD EPYC), summing to 6.0 min.", "Together these used 7.3 vCPU-hours."]}}